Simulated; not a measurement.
{"property": "hyperfine couplings of a paramagnetic defect, as ESR and ENDOR would see them", "host": "wurtzite AlN", "formula": "AlN", "defect": "Mg on a site of Al next to O on a site of N", "symbol": "Mg_Al–O_N", "charge": 1, "spin_S": "1/2", "method": "Every coupling is calculated by DFT, and not measured, in the plane-wave PAW program VASP 6.6.1 (a patched build), with the tensors as in Szász, Hornos, Marsman and Gali (Phys. Rev. B 88, 075202). Each is under its method's name: the screened hybrid HSE06; DD-PBE0, an unscreened hybrid with a share of 1/ε∞ = 0.236 of exact exchange (with ε∞ from r²SCAN in our DFT code); the meta-GGA r²SCAN; or the GGA PBEsol. With less exact exchange a trapped carrier tends to spread further. The cell has 160 sites, on r²SCAN's lattice from our DFT code, with the Γ point alone, a cutoff of 405 eV and the PAW files Al_GW, Mg_pv, N and O. The starting structure and the spin came from an earlier search over sites, shapes and spins, in r²SCAN and HSE06 in our DFT code. HSE06 relaxed it at that spin, aiming at forces under 0.05 eV/Å. Each method was then made self-consistent at that one structure and spin, from HSE06's orbitals. To show the one k-point's error, which is probably smaller in the hybrids, PBEsol was also run on a 2×2×2 Monkhorst–Pack mesh. The contact term includes VASP's perturbative term for the core's polarisation at N and O, which VASP finds with a GGA's potential in every method. It leaves out the frozen core's polarisation at Al and Mg. The calculation is scalar-relativistic, with no spin–orbit coupling, and so has no g shift and no orbital term. It has no vibrations either. Nuclear spins, moments and abundances are from EasySpin's table, after Stone (IAEA INDC(NDS)-0658 and 0650).", "lab_check": "For nuclei other than transition-metal guests' own, the method passed its check against 73 measured couplings of 45 centres: HSE06's median error in a coupling's size was 7%, with 65 within 30%. DD-PBE0's was 7%, r²SCAN's 10% and PBEsol's 19%. HSE06's median error in 16 measured quadrupole couplings' sizes was 8%, and 58 of 71 centres had the point group of their source's model. Signs weren't checked, and many of the measured values were read from abstracts or from others' tables. Another 8 measured centres have no finished calculation.", "known_error": "In tests in HSE06 on a few centres, the largest coupling of the atom with the most spin changed by up to 7% in a cell twice as large (5 centres, in SiC, AlN, Si₃N₄ and HfO₂), by up to 3% with a higher cutoff and finer grids (9 centres), and by under 1% when relaxed further (10). In the first two of those tests, weaker couplings changed by up to 11% and 6%. All of those were at the Γ point. For five more centres in smaller cells of InGaZnO₄, In₂O₃ and ZnO, three of them at a mean-value point, the higher cutoff and finer grids changed none by over 4%. In narrower gaps the spin reaches further, and the errors are larger: for Se⁺ in Si, in PBEsol, 512 sites on a mesh changed the nearest Si's coupling by about 20%, and a weaker one by over a factor of two. Each PAW file was tested on a few small radicals or free ions, against all-electron X2C in PySCF in the same functional, with the coupling's operator by our own code. Each isotope below has VASP's error in a for the worst test with s-like spin, and for the worst with pure p or d spin, whose a comes from polarisation alone, where there was such a test. Those errors are percentages of the all-electron HSE06 value, and a positive one lies on the side away from zero. With p or d spin, much of r²SCAN's and PBEsol's difference from HSE06 in a is this error in the core's treatment, so b and the atoms' spins compare the functionals more fairly. The field gradients weren't tested in that way. Quadrupole couplings of B, Zn, Ga, Ge and In may be somewhat off. Searching 61 defects again, with three times the random moves, found a lower state at 7 of their 183 stable charges (4%).", "definitions": "Couplings are for H = S·A·I, with the state's whole spin S, and include the sign of the isotope's magnetic moment. The isotropic part a is the contact term. The axial part b is half of the dipolar principal value of largest size, so an axial tensor has a + 2b along its axis and a − b across it. At g = 2, 28.0 MHz splits a line by 1 mT. Vzz is the electric field gradient's principal value of largest size, and η is |Vxx − Vyy|/|Vzz|. In the methods other than HSE06, b and Vzz are from the principal values whose axes lie nearest to HSE06's. An atom's spin is the net spin, in electrons, of all the space that is nearer to it than to any other atom, so a vacancy's is shared among its neighbours. The parts by angular momentum are those within its PAW sphere, which misses much of a diffuse orbital and can take in some of a neighbour's. Places are in Å from the defect's middle. They and the axes are in the Cartesian frame of the primitive cell below. A small v is a vacancy.", "notes": ["The quadrupole coupling of Al may be somewhat too small, through its PAW file."], "structure_in_HSE06": {"in_words": "One Mg lies on a 4-fold site of Al, with 3 N at 1.98 to 2.21 Å and 1 O at 2.02 Å. One O lies on a 4-fold site of N, with 3 Al at 1.89 to 1.93 Å and 1 Mg at 2.02 Å. Those two atoms are 2.02 Å apart.", "atoms_as_element_x_y_z_spin": ["Mg -0.85 0.49 0.26 0.02", "O 0.85 -0.49 -0.26 0.00", "Al 2.33 0.50 0.38 0.00", "Al 0.73 -2.27 0.37 0.00", "Al 0.74 -0.43 -2.19 0.00", "N -2.50 -0.48 -0.22 0.06", "N -0.83 2.41 -0.22 0.06", "N -0.85 0.49 2.47 0.62"]}, "spin_on_all_atoms_by_element": {"HSE06": {"Al": -0.01, "Mg": 0.03, "N": 0.98, "O": 0.0}, "DD-PBE0": {"Al": -0.01, "Mg": 0.03, "N": 0.98, "O": 0.0}, "r²SCAN": {"Al": -0.01, "Mg": 0.02, "N": 0.99, "O": 0.0}, "PBEsol": {"Al": 0.02, "Mg": 0.02, "N": 0.96, "O": 0.0}, "PBEsol on the mesh": {"Al": 0.02, "Mg": 0.02, "N": 0.96, "O": 0.0}}, "isotopes": {"²⁵Mg": {"I": "5/2", "γ/2π_MHz/T": -2.608, "Q_barn": 0.199, "natural_abundance_percent": 10.0, "tests_on_radicals": {"with s-like spin": {"all_electron_a_in_HSE06_MHz": -177, "VASP's_error_percent": {"HSE06": 0, "r²SCAN": -6, "PBEsol": 0}}, "VASP's_error_in_b_in_HSE06_percent": 1}}, "¹⁷O": {"I": "5/2", "γ/2π_MHz/T": -5.774, "Q_barn": -0.0256, "natural_abundance_percent": 0.038, "tests_on_radicals": {"with s-like spin": {"all_electron_a_in_HSE06_MHz": -275, "VASP's_error_percent": {"HSE06": 3, "r²SCAN": 15, "PBEsol": 6}}, "with pure p spin": {"all_electron_a_in_HSE06_MHz": -58.8, "VASP's_error_percent": {"HSE06": 5, "r²SCAN": 69, "PBEsol": 19}}, "VASP's_error_in_b_in_HSE06_percent": 2}}, "¹⁴N": {"I": "1", "γ/2π_MHz/T": 3.078, "Q_barn": 0.02044, "natural_abundance_percent": 99.632, "tests_on_radicals": {"with s-like spin": {"all_electron_a_in_HSE06_MHz": 127, "VASP's_error_percent": {"HSE06": 2, "r²SCAN": 13, "PBEsol": 5}}, "with pure p spin": {"all_electron_a_in_HSE06_MHz": 26.2, "VASP's_error_percent": {"HSE06": 6, "r²SCAN": 67, "PBEsol": 22}}, "VASP's_error_in_b_in_HSE06_percent": 3}}, "²⁷Al": {"I": "5/2", "γ/2π_MHz/T": 11.103, "Q_barn": 0.1466, "natural_abundance_percent": 100.0, "tests_on_radicals": {"with s-like spin": {"all_electron_a_in_HSE06_MHz": 640, "VASP's_error_percent": {"HSE06": -1, "r²SCAN": -5, "PBEsol": 0}}, "with pure p spin": {"all_electron_a_in_HSE06_MHz": -118, "VASP's_error_percent": {"HSE06": 4, "r²SCAN": 11, "PBEsol": -4}}, "VASP's_error_in_b_in_HSE06_percent": 0}}}, "about_the_shells": "No symmetry was imposed on the runs. The approximate point group has those of the crystal's operations that keep the nearby atoms within 0.07 Å (0.2 Å in a flexible network, if its bonds match), and the main spins and their couplings within 15%, in HSE06 or on a mesh if one was run. Spins and tensors are averaged over it, since the supercell and its k-point often have less symmetry than the defect. Where they split like nuclei by more than that, the group found is too low. A shell is the nuclei of one element that lie about as far from the defect's middle and whose principal values match within about 5% of the largest, by symmetry or by chance. Its values are their mean, and its place, neighbours and axis are those of one of them. Only the defect's own atoms, those with the most spin and the most strongly coupled are given, and none that lies nearly as close to the defect's image in the next cell. The values are for one frozen structure, whose spin can be gathered on fewer atoms than ESR finds. A real centre that hops or tunnels between like distortions shows their average, and one on another of the host's sites may differ.", "approximate_point_group": "Cs", "shells": [{"nucleus": "²⁵Mg", "count": 1, "role": "the defect's own", "place_Å": "-0.85 0.49 0.26", "from_the_nearest_atom_with_the_most_spin_Å": 2.21, "neighbours": "3 N at 1.98 to 2.21 Å and 1 O at 2.02 Å", "spin_on_each_atom": {"HSE06": 0.025, "DD-PBE0": 0.025, "r²SCAN": 0.02, "PBEsol": 0.019, "PBEsol on the mesh": 0.021}, "spin_in_its_sphere_in_HSE06": {"s": -0.004, "p": 0.008, "d": 0.005}, "isotropic_a_MHz": {"HSE06": 10.4, "DD-PBE0": 10.4, "r²SCAN": 7.37, "PBEsol": 4.21, "PBEsol on the mesh": 4.79}, "axial_b_MHz": {"HSE06": -2.04, "DD-PBE0": -2.03, "r²SCAN": -1.65, "PBEsol": -1.23, "PBEsol on the mesh": -1.38}, "principal_values_in_HSE06_MHz": [12.5, 12.4, 6.32], "axis_of_b_in_HSE06": "0.23 -0.13 0.96", "quadrupole_coupling_eQVzz/h_MHz": {"HSE06": -17.6, "DD-PBE0": -17.5, "r²SCAN": -16.0, "PBEsol": -14.2, "PBEsol on the mesh": -14.6}, "η_in_HSE06": 0.98}, {"nucleus": "¹⁷O", "count": 1, "role": "the defect's own", "place_Å": "0.85 -0.49 -0.26", "from_the_nearest_atom_with_the_most_spin_Å": 3.36, "neighbours": "3 Al at 1.89 to 1.93 Å and 1 Mg at 2.02 Å", "spin_on_each_atom": {"HSE06": 0.002, "DD-PBE0": 0.002, "r²SCAN": 0.001, "PBEsol": 0.002, "PBEsol on the mesh": 0.001}, "spin_in_its_sphere_in_HSE06": {"p": 0.002}, "isotropic_a_MHz": {"HSE06": 1.11, "DD-PBE0": 1.12, "r²SCAN": 0.89, "PBEsol": 0.63, "PBEsol on the mesh": 0.84}, "core's_part_of_a_in_HSE06_MHz": 0.3, "axial_b_MHz": {"HSE06": -0.59, "DD-PBE0": -0.59, "r²SCAN": -0.51, "PBEsol": -0.49, "PBEsol on the mesh": -0.39}, "principal_values_in_HSE06_MHz": [1.71, 1.69, -0.07], "axis_of_b_in_HSE06": "-0.37 0.21 0.91", "quadrupole_coupling_eQVzz/h_MHz": {"HSE06": 1.8, "DD-PBE0": 1.79, "r²SCAN": 1.82, "PBEsol": 1.82, "PBEsol on the mesh": 1.77}, "η_in_HSE06": 0.07}, {"nucleus": "¹⁴N", "count": 1, "role": "the one with the most spin in HSE06", "place_Å": "-0.85 0.49 2.47", "neighbours": "3 Al at 1.91 Å and 1 Mg at 2.21 Å", "spin_on_each_atom": {"HSE06": 0.623, "DD-PBE0": 0.62, "r²SCAN": 0.475, "PBEsol": 0.342, "PBEsol on the mesh": 0.383}, "spin_in_its_sphere_in_HSE06": {"s": 0.014, "p": 0.411}, "isotropic_a_MHz": {"HSE06": 15.5, "DD-PBE0": 14.9, "r²SCAN": 25.9, "PBEsol": 7.16, "PBEsol on the mesh": 8.54}, "core's_part_of_a_in_HSE06_MHz": -29.4, "axial_b_MHz": {"HSE06": 29.5, "DD-PBE0": 29.4, "r²SCAN": 22.9, "PBEsol": 15.8, "PBEsol on the mesh": 17.8}, "principal_values_in_HSE06_MHz": [74.6, -14.0, -14.0], "axis_of_b_in_HSE06": "0.04 -0.02 1.00", "quadrupole_coupling_eQVzz/h_MHz": {"HSE06": 5.05, "DD-PBE0": 5.02, "r²SCAN": 3.73, "PBEsol": 2.55, "PBEsol on the mesh": 2.9}, "η_in_HSE06": 0.02}, {"nucleus": "²⁷Al", "count": 1, "place_Å": "0.76 -0.44 2.91", "from_the_nearest_atom_with_the_most_spin_Å": 1.91, "neighbours": "4 N at 1.87 to 1.91 Å", "spin_on_each_atom": {"HSE06": -0.001, "DD-PBE0": -0.001, "r²SCAN": -0.001, "PBEsol": 0.003, "PBEsol on the mesh": 0.002}, "spin_in_its_sphere_in_HSE06": {"s": -0.003, "p": -0.003, "d": 0.005}, "isotropic_a_MHz": {"HSE06": -26.5, "DD-PBE0": -26.3, "r²SCAN": -21.1, "PBEsol": -13.4, "PBEsol on the mesh": -15.0}, "axial_b_MHz": {"HSE06": 1.48, "DD-PBE0": 1.48, "r²SCAN": 1.01, "PBEsol": 0.8, "PBEsol on the mesh": 0.95}, "principal_values_in_HSE06_MHz": [-28.5, -27.5, -23.5], "axis_of_b_in_HSE06": "0.82 -0.47 0.33", "quadrupole_coupling_eQVzz/h_MHz": {"HSE06": 5.37, "DD-PBE0": 5.36, "r²SCAN": 4.28, "PBEsol": 3.63, "PBEsol on the mesh": 3.87}, "η_in_HSE06": 0.14}, {"nucleus": "²⁷Al", "count": 2, "place_Å": "-0.85 2.36 2.88", "from_the_nearest_atom_with_the_most_spin_Å": 1.91, "neighbours": "4 N at 1.87 to 1.91 Å", "spin_on_each_atom": {"HSE06": -0.005, "DD-PBE0": -0.005, "r²SCAN": -0.004, "PBEsol": 0.0, "PBEsol on the mesh": -0.001}, "spin_in_its_sphere_in_HSE06": {"s": -0.003, "p": -0.005, "d": 0.004}, "isotropic_a_MHz": {"HSE06": -25.7, "DD-PBE0": -25.5, "r²SCAN": -21.0, "PBEsol": -14.2, "PBEsol on the mesh": -15.3}, "axial_b_MHz": {"HSE06": 0.94, "DD-PBE0": 0.94, "r²SCAN": 0.57, "PBEsol": 0.41, "PBEsol on the mesh": 0.5}, "principal_values_in_HSE06_MHz": [-27.1, -26.2, -23.8], "axis_of_b_in_HSE06": "-0.01 0.94 0.34", "quadrupole_coupling_eQVzz/h_MHz": {"HSE06": 5.7, "DD-PBE0": 5.69, "r²SCAN": 4.84, "PBEsol": 4.4, "PBEsol on the mesh": 4.55}, "η_in_HSE06": 0.47}, {"nucleus": "²⁷Al", "count": 1, "caution": "Some of these results are doubtful; see the notes after them.", "place_Å": "-0.85 0.49 5.37", "from_the_nearest_atom_with_the_most_spin_Å": 2.89, "neighbours": "4 N at 1.89 Å", "spin_on_each_atom": {"HSE06": -0.005, "DD-PBE0": -0.005, "r²SCAN": -0.004, "PBEsol": -0.002, "PBEsol on the mesh": -0.002}, "spin_in_its_sphere_in_HSE06": {"s": 0.001, "p": -0.001, "d": -0.001}, "isotropic_a_MHz": {"HSE06": 8.22, "DD-PBE0": 8.27, "r²SCAN": 4.62, "PBEsol": 2.25, "PBEsol on the mesh": 4.88}, "axial_b_MHz": {"HSE06": 0.44, "DD-PBE0": 0.44, "r²SCAN": 0.35, "PBEsol": 0.27, "PBEsol on the mesh": 0.32}, "principal_values_in_HSE06_MHz": [9.09, 7.79, 7.78], "axis_of_b_in_HSE06": "-0.03 0.02 1.00", "quadrupole_coupling_eQVzz/h_MHz": {"HSE06": 0.94, "DD-PBE0": 0.95, "r²SCAN": 1.15, "PBEsol": 1.29, "PBEsol on the mesh": 1.19}, "η_in_HSE06": 0.53, "notes_on_the_results": {"caution": ["Between the one k-point and the mesh, PBEsol differs by over a third in this shell's largest hyperfine coupling, so every method is rough there."]}}, {"nucleus": "¹⁴N", "count": 2, "place_Å": "-0.85 2.28 4.77", "from_the_nearest_atom_with_the_most_spin_Å": 2.92, "neighbours": "4 Al at 1.89 to 1.90 Å", "spin_on_each_atom": {"HSE06": 0.059, "DD-PBE0": 0.059, "r²SCAN": 0.062, "PBEsol": 0.056, "PBEsol on the mesh": 0.06}, "spin_in_its_sphere_in_HSE06": {"s": 0.002, "p": 0.044}, "isotropic_a_MHz": {"HSE06": 2.25, "DD-PBE0": 2.18, "r²SCAN": 3.44, "PBEsol": 1.3, "PBEsol on the mesh": 1.2}, "core's_part_of_a_in_HSE06_MHz": -3.21, "axial_b_MHz": {"HSE06": 3.32, "DD-PBE0": 3.32, "r²SCAN": 3.4, "PBEsol": 2.94, "PBEsol on the mesh": 3.13}, "principal_values_in_HSE06_MHz": [8.89, -1.08, -1.05], "axis_of_b_in_HSE06": "-0.01 0.49 0.87", "quadrupole_coupling_eQVzz/h_MHz": {"HSE06": 0.44, "DD-PBE0": 0.44, "r²SCAN": 0.42, "PBEsol": 0.38, "PBEsol on the mesh": 0.38}, "η_in_HSE06": 0.13}, {"nucleus": "¹⁴N", "count": 1, "place_Å": "0.71 -0.41 4.78", "from_the_nearest_atom_with_the_most_spin_Å": 2.92, "neighbours": "4 Al at 1.88 to 1.90 Å", "spin_on_each_atom": {"HSE06": 0.059, "DD-PBE0": 0.059, "r²SCAN": 0.058, "PBEsol": 0.052, "PBEsol on the mesh": 0.057}, "spin_in_its_sphere_in_HSE06": {"s": 0.002, "p": 0.044}, "isotropic_a_MHz": {"HSE06": 2.17, "DD-PBE0": 2.07, "r²SCAN": 3.15, "PBEsol": 1.1, "PBEsol on the mesh": 1.05}, "core's_part_of_a_in_HSE06_MHz": -3.22, "axial_b_MHz": {"HSE06": 3.33, "DD-PBE0": 3.34, "r²SCAN": 3.25, "PBEsol": 2.74, "PBEsol on the mesh": 2.97}, "principal_values_in_HSE06_MHz": [8.82, -1.17, -1.14], "axis_of_b_in_HSE06": "0.46 -0.26 0.85", "quadrupole_coupling_eQVzz/h_MHz": {"HSE06": 0.43, "DD-PBE0": 0.43, "r²SCAN": 0.36, "PBEsol": 0.3, "PBEsol on the mesh": 0.32}, "η_in_HSE06": 0.08}], "agreement_between_methods": {"about": "Each is against HSE06. The overlap is 1 − Σ|s − s′|/Σ(|s| + |s′|) over all atoms, and is 1 where their spins are the same. The counts and the mean are over the shells above that have a principal value of 5 MHz or more in HSE06, and the mean is of the changes' sizes, in the principal value whose axis lies nearest to that of HSE06's largest. DD-PBE0 has nearly HSE06's share of exact exchange in this host, so their agreement is little test.", "DD-PBE0": {"overlap_of_the_atoms'_spins": 1.0, "shells_with_the_same_sign_of_a": "7 of 7", "same_strongest_shell": true, "mean_change_in_the_largest_principal_value_percent": 1}, "r²SCAN": {"overlap_of_the_atoms'_spins": 0.85, "shells_with_the_same_sign_of_a": "7 of 7", "same_strongest_shell": true, "mean_change_in_the_largest_principal_value_percent": 20}, "PBEsol": {"overlap_of_the_atoms'_spins": 0.71, "shells_with_the_same_sign_of_a": "7 of 7", "same_strongest_shell": true, "mean_change_in_the_largest_principal_value_percent": 45}}, "host_crystal": {"space_group": "P6_3mc", "primitive_cell_Å": ["3.1071 0.0000 0.0000", "-1.5536 2.6908 0.0000", "0.0000 0.0000 4.9789"], "supercell_matrix": [[-4, 0, 0], [1, -2, 2], [2, 5, 0]], "nearest_image_Å": 12.4}, "run_times": ["a rough start in PBEsol or PBEsol+U, an HSE06 relaxation, and the couplings in HSE06 and then in the three other methods, and in PBEsol on a mesh, in VASP (160 atoms): 3,093 s on 16 vCPUs (Intel Xeon)."]}